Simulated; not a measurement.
{"title": "Co-reactant's ligand exchange, on α-cristobalite SiO₂(101) with 4.9 single silanols per nm²: first Ta(NMe₂)₅ binds at O–H and loses NMe₂ as HNMe₂; then H₂O replaces the grafted group's NMe₂ with OH, releasing HNMe₂; and in this step H₂O replaces the grafted group's NMe₂ with OH, releasing HNMe₂", "sort": "co-reactant's ligand exchange", "process": "Steps of this sort occur in a co-reactant's half-cycle of atomic layer deposition. These molecules and this surface are one of many combinations that were calculated for comparison, and need not be a working process.", "equation": "O–Ta(NMe₂)₃(OH)* + H₂O → O–Ta(NMe₂)₂(OH)₂* + HNMe₂", "notation": "A star marks what is bound to the surface. The atoms before a grafted atom count the surface's hydrogens that its ligands have taken, and it may be bonded to more. NMe₂ is dimethylamido.", "surface": "α-cristobalite SiO₂(101) with 4.9 single silanols per nm², carrying the product of O–H* + Ta(NMe₂)₅ → O–Ta(NMe₂)₄* + HNMe₂, and then of O–Ta(NMe₂)₄* + H₂O → O–Ta(NMe₂)₃(OH)* + HNMe₂. Its Ta atom is bonded to one O of the face's own", "molecules": ["Ta(NMe₂)₅, pentakis(dimethylamido)tantalum (PDMAT)", "H₂O, water", "HNMe₂, dimethylamine"], "series": [{"series": "on α-cristobalite SiO₂(101) with 4.9 single silanols per nm²: first TaL₅ binds at O–H and loses L as HL; then H₂O replaces the grafted group's L with OH, releasing HL; and in this step H₂O replaces the grafted group's L with OH, releasing HL", "what_changes": "the ligand L", "here": "NMe₂"}, {"series": "on α-cristobalite SiO₂(101) with 4.9 single silanols per nm²: H₂O replaces one NMe₂ of grafted Ta(NMe₂)₅ after another", "what_changes": "the number of ligands already replaced", "here": 1}], "method": {"slab": "The slab was cut from the bulk crystal, with two sheets of tetrahedra. Its lowest layers are held at the bulk's places, and their cut bonds are capped with H. Its top was annealed with the learned potential PET-MAD-S 1.6, and r²SCAN+rVV10 then chose among several forms. The cell has r²SCAN+rVV10's own lattice constants. For this record DFT relaxed all but the 40 held atoms of the slab's 141 (TaSi₃₂C₆H₃₄N₃O₆₅), in a periodic cell of 12.86 by 12.86 Å at 99° (1.63 nm²) that is 27.5 Å high. Any DFT that went into making the slab beforehand, as for its lattice constants, was done in our DFT code, another plane-wave PAW code.", "dft": "Plane-wave PAW DFT in VASP 6.6.1, with a cutoff of 500 eV, the Γ point alone, Gaussian smearing of 0.01 eV and a dipole correction. Each gas is one molecule in a box, at the same cutoff. The PAW datasets are VASP's C_GW_new, H_GW, N_GW_new, O_GW_new, Si and Ta_sv_GW, whose projectors are applied in real space on slabs. Structures were converged on r²SCAN+rVV10's own forces, to 0.03 eV/Å unless a doubt says otherwise, by our optimiser, in which a learned potential only chooses the next point. Each energy is then a single point from a fresh start, with its total moment held at a whole number. Where a closed shell on a slab had orbitals that polarise easily, or a narrow gap, a start with opposed moments was tried too, and a triplet if that won, if the gap was narrow or, in r²SCAN+rVV10, if one atom had filled and empty levels close together. A molecule with a small gap was tried at other total moments. Other methods began from r²SCAN+rVV10's moments, and on a slab kept an open shell's total. The lowest state is given, and that search can miss a lower one. The values in HSE06-D3(BJ), rev-vdW-DF2 and RPBE are such single points on r²SCAN+rVV10's structures, and not those methods' own minima or saddles. RPBE has no dispersion term, so can put a state that dispersion binds, as it does a large adsorbed molecule, far too high. Short launches in RPBE start each run, seed its spins, and print the charges of r²SCAN+rVV10's orbitals, which they then hold still. Their energies and forces, of which VASP can warn, aren't used.", "search": "Paths were searched with the potential PET-MAD (PET-MAD-S 1.6, learned from r²SCAN without spin), with D3(BJ) added. From 7 choices of reacting atoms it relaxed 222 poses with the bonds half made, tried to climb from 32 of them to saddles, and drove the bonds from 20 other starts, and found 41 paths, repeats included. The choices were of these sorts: at the grafted Ta, with the molecule's hydrogen going straight to the NMe₂; at the grafted Ta, with the molecule's proton passed on by an OH bonded to one Si. A second learned potential made 174 further searches for saddles and relaxed 200 poses of the adsorbed gas. 5 of the lowest paths were then tried in DFT. The record gives one that runs downhill from the gas if there is one, and otherwise the lowest, preferring those without side reactions. Each saddle has a negative curvature in DFT, and was followed down on both sides. A lower path, or another reaction altogether, may exist. Any barrier between the gas and the path's start wasn't searched for in DFT.", "clusters": "A value “on a cluster” is the slab's in HSE06-D3(BJ), plus the named method's less HSE06-D3(BJ)'s on C2H22N3O5Si2Ta, which is cut from each structure around the reacting atoms, with H on its 11 cut bonds. A gas is its own cluster. Those runs are PySCF's, all-electron and scalar-relativistic (X2C), with density fitting and no counterpoise correction. The functionals are in x2c-TZVPPall with added diffuse functions, and the VV10 and rVV10 terms are evaluated on densities that were converged without them. Whatever the cluster leaves out, such as most of a molecule's binding by dispersion, stays the hybrid's. As a test of the cut, the change from r²SCAN+rVV10 to HSE06-D3(BJ) in the barrier differs by 0.04 eV between cluster and slab, or 8% of that value. In six other cases, ωB97M-V's values on a cluster lay a mean 0.07 eV (6%) from its values on the whole slab in our DFT code, mostly binding more, and 0.19 eV (25%) for one adsorption.", "zero_point_terms": "They are harmonic, from the vibrations of 14 atoms at and around the reacting bonds, with all the others held. Each is for r²SCAN+rVV10's own states, and needn't suit a method whose value is between others. None is given for a value whose free molecule isn't wholly among those atoms. DFT's are from central differences of 0.03 Å, which soften the turning of an X–H, so that a free H₂'s or HF's reads up to about 200i cm⁻¹. "}, "known_errors": ["This sort of step missed our check against measurements. Against 4 measured apparent activation energies, of silanes with silica's OH and of water with Al–CH₃, with zero-point terms added, r²SCAN+rVV10 was off by 0.27 eV on average (31% of their mean size), and too low in 2. On the same structures the error was 0.26 eV (30%) in HSE06-D3(BJ), 0.28 eV (33%) in rev-vdW-DF2, 0.48 eV (56%) in RPBE. Of 5 differences over 0.3 eV between those cases, r²SCAN+rVV10 had the right sign in 3, and was off by 0.45 eV (55%) on average. One reference was measured in supercritical CO₂, and one is our slope through two measured rates. No barrier of a metal precursor, or on a nitride, was checked. As a rough test of energies, one molecule's ligand exchanges in r²SCAN+rVV10 released this share of a whole cycle's measured heat, which includes the film's condensation: 72% for Al₂O₃. These checks, and any counts of repeated searches, are from calculations in our DFT code, another code. On our DFT code's structures for 81 cases, VASP's barriers and energies differed from that code's by a mean 0.016 eV in r²SCAN+rVV10 (1.4% of their mean size), by 0.009 eV or less in HSE06-D3(BJ) and RPBE (under 1%), and by 0.031 eV in rev-vdW-DF2 (3%). In the 38 quickest of 64 cases that were repeated whole, r²SCAN+rVV10's values differed by a median 0.013 eV (1%). But three of those searches ended with another path or site, and had values up to fourfold, or 1.5 eV, apart.", "In 97 random steps of this kind, searched with one potential, a second search with twice the tries found a path more than 0.1 eV lower, or one with no barrier, in 16, where barriers averaged 0.9 eV. Three slower ones hadn't ended, and neither search can find a mechanism that wasn't among its routes.", "In our DFT code, a finer k-mesh moved barriers and reaction energies by under 0.01 eV on average (under 1%), and by 0.17 eV at most.", "Energies are electronic ones, extrapolated to no smearing, with no zero-point, thermal or entropy terms and no spin–orbit coupling. They hold for this slab and coverage, and the slab's size wasn't varied for this case."], "reacting_bonds": {"site_and_mechanism": "at the grafted Ta, with the molecule's proton passed on by an OH bonded to one Si", "bonds_to_form": ["Ta111–O142", "H143–O97", "H101–N113"], "bonds_to_break": ["O142–H143", "O97–H101"], "bonds_free_to_break_or_stay": ["Ta111–N113"]}, "outcome": "One saddle was found on the path. The path's largest rise is from the path's end to the products apart.", "values": [{"quantity": "barrier", "definition": "The energy of the saddle less that of the adsorbed complex. The path itself starts 0.06 eV above the latter, and no barrier between those two was calculated.", "eV": {"r²SCAN+rVV10": 0.5, "HSE06-D3(BJ)": 0.56, "rev-vdW-DF2": 0.54, "RPBE": 0.78, "ωB97M-V on a cluster": 0.57}, "agreement": "The slab's 3 methods with dispersion span 0.06 eV, or 12% of r²SCAN+rVV10's value.", "zero_point_term_to_add_eV": {"r²SCAN+rVV10": -0.06}}, {"quantity": "saddle's energy from the gas", "definition": "The energy of the saddle less that of the reactants apart. It's negative where the saddle lies below the gas's level.", "eV": {"r²SCAN+rVV10": -0.6, "HSE06-D3(BJ)": -0.37, "rev-vdW-DF2": -0.43, "RPBE": 0.38, "ωB97M-V on a cluster": -0.43}, "agreement": "The slab's 3 methods with dispersion agree on the sign, and span 0.23 eV, or 38% of r²SCAN+rVV10's value. RPBE, without dispersion, has the opposite sign to r²SCAN+rVV10.", "zero_point_term_to_add_eV": {"r²SCAN+rVV10": 0.08}}, {"quantity": "reverse barrier", "definition": "The energy of the saddle less that of the path's end.", "eV": {"r²SCAN+rVV10": 1.08, "HSE06-D3(BJ)": 1.09, "rev-vdW-DF2": 1.04, "RPBE": 1.17, "ωB97M-V on a cluster": 1.17}, "agreement": "The slab's 3 methods with dispersion span 0.05 eV, or 5% of r²SCAN+rVV10's value.", "zero_point_term_to_add_eV": {"r²SCAN+rVV10": -0.1}}, {"quantity": "largest rise", "definition": "Each method's own largest rise from one state to a later one, between the reactants and the products, among the states that it calculated. In r²SCAN+rVV10 it's from the path's end to the products apart.", "eV": {"r²SCAN+rVV10": 1.08, "HSE06-D3(BJ)": 0.98, "rev-vdW-DF2": 0.99, "RPBE": 0.78, "ωB97M-V on a cluster": 1.0}, "agreement": "The slab's 3 methods with dispersion span 0.10 eV, or 9% of r²SCAN+rVV10's value."}, {"quantity": "adsorption energy", "definition": "The energy of the adsorbed complex less that of the reactants apart. It's negative where the gas binds, before it reacts. Only places near the reacting sites were searched.", "eV": {"r²SCAN+rVV10": -1.1, "HSE06-D3(BJ)": -0.92, "rev-vdW-DF2": -0.97, "RPBE": -0.4, "ωB97M-V on a cluster": -1.0}, "agreement": "The slab's 3 methods with dispersion agree on the sign, and span 0.18 eV, or 16% of r²SCAN+rVV10's value. RPBE, without dispersion, has the same sign as r²SCAN+rVV10.", "zero_point_term_to_add_eV": {"r²SCAN+rVV10": 0.14}}, {"quantity": "reaction energy", "definition": "The energy of the products apart less that of the reactants apart. It's negative where the step releases energy. The surface after was relaxed from this path's end, and may not be in its lowest form.", "eV": {"r²SCAN+rVV10": -0.59, "HSE06-D3(BJ)": -0.47, "rev-vdW-DF2": -0.48, "RPBE": -0.7, "ωB97M-V on a cluster": -0.6}, "agreement": "The slab's 3 methods with dispersion agree on the sign, and span 0.12 eV, or 20% of r²SCAN+rVV10's value. RPBE, without dispersion, has the same sign as r²SCAN+rVV10."}, {"quantity": "reaction energy before anything leaves", "definition": "The energy of the path's end less that of the reactants apart.", "eV": {"r²SCAN+rVV10": -1.68, "HSE06-D3(BJ)": -1.46, "rev-vdW-DF2": -1.47, "RPBE": -0.79, "ωB97M-V on a cluster": -1.6}, "agreement": "The slab's 3 methods with dispersion agree on the sign, and span 0.22 eV, or 13% of r²SCAN+rVV10's value. RPBE, without dispersion, has the same sign as r²SCAN+rVV10.", "zero_point_term_to_add_eV": {"r²SCAN+rVV10": 0.18}}, {"quantity": "desorption energy of what leaves", "definition": "The energy of the products apart less that of the path's end. It includes the surface's relaxation afterwards, and no barrier to it was searched for.", "eV": {"r²SCAN+rVV10": 1.08, "HSE06-D3(BJ)": 0.98, "rev-vdW-DF2": 0.99, "RPBE": 0.09, "ωB97M-V on a cluster": 1.0}, "agreement": "The slab's 3 methods with dispersion agree on the sign, and span 0.10 eV, or 9% of r²SCAN+rVV10's value. RPBE, without dispersion, has the same sign as r²SCAN+rVV10."}], "notes": ["A separate search over sites and conformers found no product of this equation alone that lies more than 0.05 eV below this path's.", "No rate is given, since the barrier or the vibrations that were calculated don't support one.", "HSE06-D3(BJ)'s exact exchange is on VASP's coarser grid (PRECFOCK = Fast). "], "states": {"about": "All of these are r²SCAN+rVV10's, unless a key names another method. An atom's number is its place in the cell, and a bonded neighbour is any atom within about 1.3 times the sum of the covalent radii, which at a saddle can be a mere contact. Energies count from the surface before the step, with any arriving gas far away. An imaginary wavenumber is from DFT's curvature along a direction that the optimiser's model gave, so its size is roughly a lower limit. Stiff vibrations are the harmonic ones above 1300 cm⁻¹, of the atoms around the reacting bonds alone. A slab's gap and edges are those of the whole thin slab at its k-points, surface states and underside included, so they aren't the material's own. Where a molecule has no bound empty level, its LUMO is a state of its box. The dipole is the whole cell's, and is positive where its positive end is on top. Bader's charges are from VASP's smooth valence density, in basins that critic2 found, and in tests lay up to 0.23 e from those of our DFT code (about 6% of Si's, and 10% of H's). ", "in_order": [{"state": "the surface before the step", "is": "a minimum", "lengths_Å": {"H101–N113": 3.48, "O97–H101": 0.97, "Ta111–N113": 2.0}, "stiff_vibrations_per_cm": [3749], "bonded_neighbours_Å": {"O97": "H101 0.97, Si73 1.63", "H101": "O97 0.97", "Ta111": "N131 1.94, N122 1.98, N113 2.00, O104 1.96, O139 2.09", "N113": "C114 1.45, C112 1.46, Ta111 2.00"}, "bader_charges_e": {"O97": -1.49, "H101": 0.69, "Ta111": 2.66, "N113": -1.25}, "gap_eV": {"r²SCAN+rVV10": 3.96, "HSE06-D3(BJ)": 4.88}, "band_edges_from_the_vacuum_eV": {"r²SCAN+rVV10": {"highest_filled": -5.35, "lowest_empty": -1.4}, "HSE06-D3(BJ)": {"highest_filled": -5.96, "lowest_empty": -1.09}}, "dipole_e_Å": 0.66}, {"state": "the arriving gas", "is": "a molecule of H₂O", "lengths_Å": {"O142–H143": 0.96}, "stiff_vibrations_per_cm": [1629, 3778, 3882], "bonded_neighbours_Å": {"O142": "H143 0.96, H144 0.96", "H143": "O142 0.96"}, "bader_charges_e": {"O142": -1.25, "H143": 0.62}, "homo_lumo_gap_eV": {"r²SCAN+rVV10": 7.19, "HSE06-D3(BJ)": 7.95}}, {"state": "the adsorbed complex", "is": "a minimum off the path, the lowest that was found with the gas whole, which may lie at another site", "energy_eV": -1.1, "lengths_Å": {"O142–H143": 0.98, "O142–Ta111": 2.33, "H143–O98": 1.81}, "stiff_vibrations_per_cm": [1671, 3385, 3550, 3710], "bonded_neighbours_Å": {"O98": "H140 1.01, Si74 1.61", "Ta111": "O104 1.98, O139 2.14, O142 2.33, N122 1.98, N113 1.99, N131 2.01", "O142": "H144 0.98, H143 0.98, Ta111 2.33", "H143": "O142 0.98"}, "bader_charges_e": {"O98": -1.53, "Ta111": 2.74, "O142": -1.34, "H143": 0.67, "sum over the atoms from the gas": 0.02}, "gap_eV": {"r²SCAN+rVV10": 3.55, "HSE06-D3(BJ)": 4.46}, "dipole_e_Å": 0.54}, {"state": "the path's start", "is": "a minimum", "energy_eV": -1.05, "lengths_Å": {"Ta111–O142": 2.31, "H143–O97": 2.08, "H101–N113": 3.68, "O142–H143": 0.98, "O97–H101": 0.97, "Ta111–N113": 2.0}}, {"state": "the saddle", "is": "a saddle", "energy_eV": -0.6, "lengths_Å": {"Ta111–O142": 2.2, "H143–O97": 1.72, "H101–N113": 1.67, "O142–H143": 0.99, "O97–H101": 1.04, "Ta111–N113": 2.11}, "angles_deg": {"H143–O142–Ta111": 116, "N113–Ta111–O142": 76, "O142–H143–O97": 155, "H101–O97–H143": 81, "O97–H101–N113": 156, "Ta111–N113–H101": 108}, "stiff_vibrations_per_cm": [1633, 2393, 3262, 3277], "bonded_neighbours_Å": {"O97": "H101 1.04, Si73 1.61", "H101": "O97 1.04", "Ta111": "O104 1.97, O139 2.12, O142 2.20, N122 1.98, N131 2.01, N113 2.11", "N113": "C114 1.47, C112 1.47, Ta111 2.11", "O142": "H144 0.99, H143 0.99, Ta111 2.20", "H143": "O142 0.99"}, "bader_charges_e": {"O97": -1.52, "H101": 0.66, "Ta111": 2.78, "N113": -1.26, "O142": -1.35, "H143": 0.67}, "gap_eV": {"r²SCAN+rVV10": 2.97, "HSE06-D3(BJ)": 3.97}, "dipole_e_Å": 0.48}, {"state": "the path's end", "is": "a minimum", "energy_eV": -1.68, "lengths_Å": {"Ta111–O142": 2.0, "H143–O97": 1.0, "H101–N113": 1.02, "O142–H143": 1.66, "O97–H101": 2.09, "Ta111–N113": 2.32}, "stiff_vibrations_per_cm": [1472, 3116, 3366, 3665], "bonded_neighbours_Å": {"O97": "H143 1.00, Si73 1.61", "H101": "N113 1.02", "Ta111": "O104 1.98, O142 2.00, O139 2.03, N122 2.00, N131 2.02, N113 2.32", "N113": "H101 1.02, C114 1.48, C112 1.48, Ta111 2.32", "O142": "H144 0.97, Ta111 2.00", "H143": "O97 1.00"}, "bader_charges_e": {"O97": -1.52, "H101": 0.5, "Ta111": 2.79, "N113": -1.23, "O142": -1.29, "H143": 0.7}, "gap_eV": {"r²SCAN+rVV10": 3.71, "HSE06-D3(BJ)": 4.65}, "dipole_e_Å": 0.67}, {"state": "the surface after the step", "is": "a minimum", "lengths_Å": {"Ta111–O142": 1.95, "H143–O97": 0.98, "O142–H143": 1.78}, "stiff_vibrations_per_cm": [3389, 3693], "bonded_neighbours_Å": {"O97": "H143 0.98, Si73 1.61", "Ta111": "O142 1.95, O104 1.99, O139 2.02, O98 2.56, N122 1.95, N131 2.00", "O142": "H144 0.97, Ta111 1.95", "H143": "O97 0.98"}, "bader_charges_e": {"O97": -1.5, "Ta111": 2.79, "O142": -1.26, "H143": 0.69}, "gap_eV": {"r²SCAN+rVV10": 3.5, "HSE06-D3(BJ)": 4.46}, "band_edges_from_the_vacuum_eV": {"r²SCAN+rVV10": {"highest_filled": -5.55, "lowest_empty": -2.05}, "HSE06-D3(BJ)": {"highest_filled": -6.17, "lowest_empty": -1.7}}, "dipole_e_Å": 0.35, "other_bonds_since_the_reactants": "O98–Ta111 formed"}, {"state": "the leaving gas", "is": "a molecule of C₂H₇N", "lengths_Å": {"H101–N113": 1.01}, "stiff_vibrations_per_cm": [1473, 3490], "bonded_neighbours_Å": {"H101": "N113 1.01", "N113": "H101 1.01, C114 1.45, C112 1.45"}, "bader_charges_e": {"H101": 0.39, "N113": -1.14}, "homo_lumo_gap_eV": {"r²SCAN+rVV10": 5.13, "HSE06-D3(BJ)": 5.61}}]}, "structures": {"about": "Positions in Å of the reacting groups and the atoms that hold them, with the vacuum along +z. The slab is periodic in its plane, so two bonded atoms may be printed a cell apart. The minima and saddles are r²SCAN+rVV10's.", "the path's start": "Si73 4.91 7.48 12.39; O97 4.98 8.12 13.89; H101 5.87 8.34 14.22; O104 4.93 11.59 14.19; Ta111 4.16 12.00 16.02; C112 6.74 10.27 16.13; N113 5.64 10.92 16.83; C114 5.74 10.63 18.25; H115 6.70 10.47 15.06; H116 6.73 9.19 16.30; H117 7.71 10.63 16.51; H118 5.72 9.54 18.44; H119 4.93 11.10 18.80; H120 6.69 11.01 18.65; N122 4.99 13.79 16.21; N131 2.91 11.93 17.58; O139 2.60 12.88 14.90; O142 3.16 10.00 15.44; H143 3.74 9.47 14.87; H144 2.33 10.14 14.92", "the saddle": "Si73 4.87 7.46 12.47; O97 4.71 8.08 13.95; H101 5.19 8.69 14.64; O104 5.00 11.64 14.23; Ta111 4.10 11.24 15.93; C112 6.79 9.90 16.16; N113 5.37 9.56 16.05; C114 5.06 8.47 16.98; H115 7.05 10.66 15.41; H116 7.41 9.02 15.97; H117 7.04 10.30 17.15; H118 5.74 7.62 16.80; H119 4.04 8.10 16.82; H120 5.17 8.77 18.03; N122 5.26 12.47 16.96; N131 2.80 11.10 17.46; O139 2.68 12.54 15.05; O142 2.88 9.60 15.12; H143 3.36 8.96 14.53; H144 2.04 9.89 14.69", "the path's end": "Si73 4.90 7.43 12.41; O97 4.94 7.99 13.92; H101 5.70 9.35 15.31; O104 5.06 11.73 14.27; Ta111 3.95 11.38 15.88; C112 7.05 10.50 16.28; N113 5.71 9.89 16.18; C114 5.48 8.93 17.27; H115 7.19 11.20 15.46; H116 7.82 9.73 16.22; H117 7.13 11.03 17.23; H118 6.28 8.18 17.31; H119 4.52 8.43 17.12; H120 5.45 9.47 18.22; N122 4.93 12.55 17.17; N131 2.52 11.12 17.28; O139 2.72 12.71 14.99; O142 3.31 9.63 15.17; H143 4.20 8.55 14.27; H144 2.38 9.65 14.90"}, "run_times": ["search for the lowest product with the learned potential PET-MAD and D3(BJ), 3 runs (144 to 158 atoms): 803 to 1,082 s each on 16 vCPUs (AMD EPYC).", "first guesses at the step's saddles with the learned potential PET-MAD and D3(BJ), 3 runs (144 to 158 atoms): 570 to 1,104 s each on 16 vCPUs (AMD EPYC, Intel Xeon).", "relaxations with a learned potential, and not DFT, 4 runs (134 to 148 atoms): 31 to 57 s each on one shared H100.", "checks of the proposed structures with the learned potential PET-MAD and D3(BJ), 4 runs (144 to 158 atoms): 87 to 1,756 s each on 8 vCPUs (AMD EPYC, Intel Xeon).", "search for the step's paths with the learned potential PET-MAD and D3(BJ) (144 atoms): 10,157 s on 16 vCPUs (AMD EPYC).", "searches for saddles and their ends with a learned potential, and not DFT, 3 runs (144 atoms): 27 to 575 s each on one shared H100.", "single points of a molecule or a capped cluster in HSE06-D3(BJ), ωB97M-V, r²SCAN+rVV10, in a triple-zeta basis, in PySCF, 5 runs (25 to 35 atoms): 238 to 480 s each on 16 vCPUs (AMD EPYC, Intel Xeon).", "single points of a molecule or a capped cluster in HSE06-D3(BJ), ωB97M-V, r²SCAN+rVV10, in a triple-zeta basis, in PySCF, 2 runs (3 to 10 atoms): 15 to 35 s each on 8 vCPUs (AMD EPYC)."]}